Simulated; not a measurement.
{"formula": "Fe2Pt", "space_group": "Pnma", "property": "orbital make-up of the electronic states", "method": {"name": "r²SCAN, with Löwdin's projections of the states", "program": "our DFT code", "known_error": "In our tests on 61 crystals, our DFT code and VASP agreed within 0.05 eV on a centre and 1 point on a share nine times in ten, but another choice of orbitals often changes a share by 10 to 60% of itself, and typically moves a centre by 0.1 eV, or by 0.3 for an early metal's d and 0.7 for a metal's p."}, "notes": ["Our DFT code projects the states on free atoms' orbitals, made orthogonal by Löwdin's method, and our own script averages over energy, so counts and shares are approximate.", "A shell's centre is the mean energy of the middle 80% of its filled states, over all its element's atoms, and its marks are the means around their 10% and 90% points. Its count includes its share of the bonds, so a formally empty shell has one too.", "Energies are from the Fermi level, and states are counted down to −12 eV. A shell may have gaps between its marks, so its centre is a mean and needn't be a level. Weight in a distant band can pull a mark far out, and the centre too.", "Densities of states are of both spins, and are converged to about 5%, except beside narrow peaks and in dips. Those at the Fermi level are averaged over about 0.1 eV, so beside a steep edge they take in its tail.", "The rest of the states lies in shells that aren't named, such as most elements' outer s, or in no orbital, as between the atoms. Most metals' empty p shells aren't projected on, so their neighbours' counts and shares take in part of that weight.", "These states are calculated without spin–orbit coupling, which would split Pt 5d.", "The remaining notes are on the crystal's structure and ground state.", "r²SCAN puts the magnetic metals Cr, Fe and Co too low in energy beside many of their compounds, so one that has been made can seem unstable, most of all where that element is among its competing phases.", "r²SCAN can give a metal moments that are too large, or that the real one lacks, and can choose the wrong order."], "values": {"filled_shells": {"Fe 3d": {"electrons_per_atom": 6.6, "centre_eV": -3.01, "lower_mark_eV": -5.3, "upper_mark_eV": -0.8}, "Pt 5d": {"electrons_per_atom": 9.1, "centre_eV": -3.93, "lower_mark_eV": -6.0, "upper_mark_eV": -1.5}}, "states_at_the_fermi_level_per_eV_per_atom": 0.54, "mean_states_per_eV_per_atom_in_ranges_from_the_fermi_level": {"−1.5 to 0 eV": 0.97, "−0.3 to 0 eV": 0.59, "0 to 0.3 eV": 0.61, "0 to 1.5 eV": 0.75}, "shares_at_the_fermi_level_percent": {"Fe 3d": 66, "Pt 5d": 14, "the rest": 20}, "states_at_the_fermi_level_per_eV_per_atom_of_its_element": {"Fe 3d": 0.54, "Pt 5d": 0.23}}, "structure": {"cell": {"a": 5.31, "b": 3.783, "c": 7.99}, "sites": [["Fe", "4c", 0.1137, 0.25, 0.0718], ["Fe", "4c", 0.1448, 0.25, 0.738], ["Pt", "4c", 0.1204, 0.25, 0.4049]], "relaxed_in": "r²SCAN", "starting_structure": "a calculated one from the Alexandria database"}, "ground_state": {"method": "r²SCAN", "program": "our DFT code", "energy_above_hull_meV_per_atom": 37, "magnetic_order": "ferromagnetic"}, "notes_on_the_results": {"notes": ["Within 1.5 eV of the Fermi level the density of states, per eV and atom and averaged over about 0.1 eV, is highest (1.47) at −1.40 eV. Within 1.5 eV of the Fermi level it is lowest (0.53) at +0.05 eV."]}, "run_times": {"this_property": ["Our DFT code, r²SCAN single point with density of states (12 atoms, 315 k-points, 1,989-point k-mesh for the density of states, spin-polarised): 82 s on 16 vCPUs (AMD EPYC)."]}}